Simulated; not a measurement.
{"formula": "Sr2Pt", "space_group": "Fm-3m", "property": "optical response and colour of a metal", "method": {"name": "r²SCAN", "program": "dft", "known_error": "In our tests on 21 metals, its reflectance near 633 nm missed the measured one by 4 percentage points in the median, but by 19 to 28 in copper, TiN and AuAl₂, and in an earlier test by 38 in VN."}, "notes": ["The spectrum is that of independent particles, without local fields or spin–orbit coupling. The free electrons' damping isn't calculated, but taken as 0.1 eV. The transitions between bands are smeared by 0.1 eV, and their lifetimes, which would smooth peaks and dips, are left out.", "A reflectance is a flat surface's at normal incidence, and the colour is that of its mirror reflection in daylight. They and ε are means over polarisations. The film is free-standing and has that mean ε, and the sunlight is AM1.5G. The sphere is far smaller than the wavelength, and a value for a range is a mean over photon energy. The dip is the lowest clear local minimum from 390 to 750 nm, and its place is only rough.", "The lowest plasmon is taken as the first energy at which ε₁ rises through zero with an ε₂ under 2, or under 5 if that zero is sharp. The strongest peak of energy loss can lie far higher.", "The remaining notes are on the crystal's structure and ground state.", "The ground state's two gaps alone don't show whether spin–orbit coupling has inverted the bands."], "structure": {"cell": {"a": 7.352}, "sites": [["Sr", "8c", 0.25, 0.25, 0.25], ["Pt", "4a", 0, 0, 0]], "relaxed_in": "r²SCAN", "starting_structure": "a calculated one from the Alexandria database"}, "values": {"unscreened_plasma_energy_of_free_electrons_eV": 1.6, "lowest_plasmon_eV": 2.84, "interband_onset_eV": null, "width_of_clear_window_above_plasmon_eV": 0.0, "reflectance_percent": {"450 nm": 41, "550 nm": 71, "633 nm": 68, "650 nm": 67}, "permittivity_at_633_nm": {"ε1": -11, "ε2": 14}, "dip_in_reflectance": {"wavelength_nm": 410, "reflectance_percent": 14}, "interband_ε2": {"0.5 eV": 40, "0.75 eV": 28, "1 eV": 24, "1.25 eV": 24, "1.5 eV": 25, "2 eV": 13, "3 eV": 2.3, "5 eV": 5.8}, "plasmonic_quality_−ε1/ε2_at_633_nm": 0.79, "colour_CIELAB": {"L*": 87, "a*": -15, "b*": 23, "C*": 27}, "sunlight_absorbed_by_an_opaque_piece_percent": 43, "daylight_through_a_10_nm_film_percent": 46, "absorption_of_a_small_sphere_in_water_um2_per_um3": {"400 to 700 nm": 43, "700 to 1350 nm": 5.5}, "mean_interband_ε2_from_800_to_2500_nm": 27}, "ground_state": {"method": "r²SCAN", "program": "dft", "energy_above_hull_meV_per_atom": 0, "magnetic_order": "none"}, "notes_on_the_results": {"notes": ["The mean ε₁ first rises through zero at 0.18 eV, but with an ε₂ of 98 that is too damped to count as a plasmon. The lowest zero that is sharp, or has little loss, is the plasmon at 2.84 eV.", "Up to 8 eV, the mean ε₂ of the transitions between bands has local peaks of 6.5 at 3.6 eV, 7.1 at 5.1 eV and 3.8 at 6.7 eV. It is already over 1 at 0.3 eV, the lowest energy that is looked at, so no onset is given. It is over 1 at the plasmon, so no clear window, in which it would stay under 1, opens there.", "Between 0.5 and 5 eV, a small sphere of it in water absorbs with its most prominent peak at 2.61 eV, where its cross-section for each volume is 206 μm² per μm³ and ε is −3.4 + 1.4i. The sphere's plasmon needs ε₁ near −3.5 and a small ε₂."]}, "run_times": {"this_property": ["r²SCAN single point with independent-particle optics (3 atoms, 9×9×9 k-mesh, 43 empty bands): 2.6 min on 4 vCPUs (AMD EPYC)."]}}